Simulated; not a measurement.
{"series": "H that leaves one passivated site, to end in a back bond (at H111, a dangling bond on Si, backed by three Si) in a stack of HfO₂ on Si(001), by the charge", "what_changes": "the charge", "about": "These values are gathered from the members' own records, and the series may have further members that aren't given here. A pair of members is compared in the methods that have both. The methods disagree on it if two put it in opposite orders, each by more than any stated margin, and it's otherwise too close to tell if one is within that margin. Signs are counted likewise. A percentage is null where the mean size is within the margin. Agreement between methods doesn't show that they're right.", "quantities": [{"quantity": "the barrier from the start, in eV", "methods_and_checks": [{"for": ["−1"], "about": "Plane-wave PAW DFT, with waves that fade out about a cutoff of 510 eV and end at 561, the one k-point (¼, ¼, ¼) and 0.01 eV of Gaussian smearing. A learned potential proposed each route, and r²SCAN and HSE06 each relaxed its ends and its elastic band, unless a member's note says otherwise. The other hybrids are single points on HSE06's path, and the other functionals on r²SCAN's. Each member has its own lowest route, so the partner atoms can differ, as well as what the series changes. A route has a start and an end. Each is this route's own local minimum, with the reactants or the products side by side, and their lowest form can lie well under it. Against 10 measured activation energies of H₂'s reaction with dangling bonds and of the H's loss, with zero-point terms, HSE06 was 0.35 eV off on average (16% of their size). That missed our marks, but beat predicting no change between like cases. The others' mean misses were: HISS 0.36 eV (17%), r²SCAN 0.39 eV (18%). At the Si and Ge of a channel, its barriers counted from H₂ in the gas were on average 0.33 eV too low (21%), and its energies to free an H atom 0.48 eV too high (18%). Some of the measured barriers count from H₂ dissolved in the oxide, which could move that first error by 0.1 eV (6%) either way. Those are all in Si, SiGe, SiC or SiO₂, and no other material's, passivant's or step's energy was checked. For HfO₂ on Si(001), the HSE06 barrier for holes from Si into amorphous HfO₂, as a mean over its interfaces, is 0.20 eV (8%) under the median of 6 laboratories' measurements, which span 0.6 eV. For HfO₂ on Si(001), the HSE06 barrier for electrons from the valence edge of Si into amorphous HfO₂, as a mean over its interfaces, is 0.07 eV (2%) under one laboratory's measurement. "}, {"for": ["no added charge"], "about": "Plane-wave PAW DFT, with waves that fade out about a cutoff of 510 eV and end at 561, the one k-point (¼, ¼, ¼) and 0.01 eV of Gaussian smearing. A learned potential proposed each route, and r²SCAN and HSE06 each relaxed its ends and its elastic band, unless a member's note says otherwise. The other hybrids are single points on HSE06's path, and the other functionals on r²SCAN's. Each member has its own lowest route, so the partner atoms can differ, as well as what the series changes. A route has a start and an end. Each is this route's own local minimum, with the reactants or the products side by side, and their lowest form can lie well under it. Against 10 measured activation energies of H₂'s reaction with dangling bonds and of the H's loss, with zero-point terms, HSE06 was 0.35 eV off on average (16% of their size). That missed our marks, but beat predicting no change between like cases. The others' mean misses were: HISS 0.36 eV (17%), r²SCAN 0.39 eV (18%). At the Si and Ge of a channel, its barriers counted from H₂ in the gas were on average 0.33 eV too low (21%), and its energies to free an H atom 0.48 eV too high (18%). Some of the measured barriers count from H₂ dissolved in the oxide, which could move that first error by 0.1 eV (6%) either way. Those are all in Si, SiGe, SiC or SiO₂, and no other material's, passivant's or step's energy was checked."}], "members": [{"member": "−1", "note": "It breaks Si99–Si100. It forms Si99–H238. The hybrids' values are single points on r²SCAN's path. In HSE06, HISS and r²SCAN throughout the step a carrier stays in the stack's own bands, or on atoms further from the site, so the reacting atoms have another charge than the cell's, and the energies have no correction.", "HSE06": 1.51, "HISS": 1.65, "r²SCAN": 1.42}, {"member": "no added charge", "note": "It breaks Si99–Si100. It forms Si99–H238.", "HSE06": 1.5, "HISS": 1.64, "r²SCAN": 1.41, "RPBE": 1.35}], "agreement": {"margin": 0.05, "all methods": {"on_each_member's_sign": {"agree": 2, "disagree": 0}, "on_each_pair's_order": {"agree": 0, "disagree": 0, "too_close_to_tell": 1}}, "HISS against HSE06": {"on_each_member's_sign": {"agree": 2, "disagree": 0}, "on_each_pair's_order": {"agree": 0, "disagree": 0, "too_close_to_tell": 1}, "mean_difference": 0.14, "mean_absolute_difference_as_percent_of_the_mean_size": 9.3, "mean_absolute_difference_in_changes_between_members_as_percent_of_their_mean_size": null}, "r²SCAN against HSE06": {"on_each_member's_sign": {"agree": 2, "disagree": 0}, "on_each_pair's_order": {"agree": 0, "disagree": 0, "too_close_to_tell": 1}, "mean_difference": -0.09, "mean_absolute_difference_as_percent_of_the_mean_size": 6.0, "mean_absolute_difference_in_changes_between_members_as_percent_of_their_mean_size": null}}}, {"quantity": "the reverse barrier, in eV", "methods_and_checks": [{"for": ["−1"], "about": "Plane-wave PAW DFT, with waves that fade out about a cutoff of 510 eV and end at 561, the one k-point (¼, ¼, ¼) and 0.01 eV of Gaussian smearing. A learned potential proposed each route, and r²SCAN and HSE06 each relaxed its ends and its elastic band, unless a member's note says otherwise. The other hybrids are single points on HSE06's path, and the other functionals on r²SCAN's. Each member has its own lowest route, so the partner atoms can differ, as well as what the series changes. A route has a start and an end. Each is this route's own local minimum, with the reactants or the products side by side, and their lowest form can lie well under it. Against 10 measured activation energies of H₂'s reaction with dangling bonds and of the H's loss, with zero-point terms, HSE06 was 0.35 eV off on average (16% of their size). That missed our marks, but beat predicting no change between like cases. The others' mean misses were: HISS 0.36 eV (17%), r²SCAN 0.39 eV (18%). At the Si and Ge of a channel, its barriers counted from H₂ in the gas were on average 0.33 eV too low (21%), and its energies to free an H atom 0.48 eV too high (18%). Some of the measured barriers count from H₂ dissolved in the oxide, which could move that first error by 0.1 eV (6%) either way. Those are all in Si, SiGe, SiC or SiO₂, and no other material's, passivant's or step's energy was checked. For HfO₂ on Si(001), the HSE06 barrier for holes from Si into amorphous HfO₂, as a mean over its interfaces, is 0.20 eV (8%) under the median of 6 laboratories' measurements, which span 0.6 eV. For HfO₂ on Si(001), the HSE06 barrier for electrons from the valence edge of Si into amorphous HfO₂, as a mean over its interfaces, is 0.07 eV (2%) under one laboratory's measurement. "}, {"for": ["no added charge"], "about": "Plane-wave PAW DFT, with waves that fade out about a cutoff of 510 eV and end at 561, the one k-point (¼, ¼, ¼) and 0.01 eV of Gaussian smearing. A learned potential proposed each route, and r²SCAN and HSE06 each relaxed its ends and its elastic band, unless a member's note says otherwise. The other hybrids are single points on HSE06's path, and the other functionals on r²SCAN's. Each member has its own lowest route, so the partner atoms can differ, as well as what the series changes. A route has a start and an end. Each is this route's own local minimum, with the reactants or the products side by side, and their lowest form can lie well under it. Against 10 measured activation energies of H₂'s reaction with dangling bonds and of the H's loss, with zero-point terms, HSE06 was 0.35 eV off on average (16% of their size). That missed our marks, but beat predicting no change between like cases. The others' mean misses were: HISS 0.36 eV (17%), r²SCAN 0.39 eV (18%). At the Si and Ge of a channel, its barriers counted from H₂ in the gas were on average 0.33 eV too low (21%), and its energies to free an H atom 0.48 eV too high (18%). Some of the measured barriers count from H₂ dissolved in the oxide, which could move that first error by 0.1 eV (6%) either way. Those are all in Si, SiGe, SiC or SiO₂, and no other material's, passivant's or step's energy was checked."}], "members": [{"member": "−1", "note": "It breaks Si99–Si100. It forms Si99–H238. The hybrids' values are single points on r²SCAN's path. In HSE06, HISS and r²SCAN throughout the step a carrier stays in the stack's own bands, or on atoms further from the site, so the reacting atoms have another charge than the cell's, and the energies have no correction.", "HSE06": 0.11, "HISS": 0.15, "r²SCAN": 0.1}, {"member": "no added charge", "note": "It breaks Si99–Si100. It forms Si99–H238.", "HSE06": 0.11, "HISS": 0.16, "r²SCAN": 0.09, "RPBE": 0.06}], "agreement": {"margin": 0.05, "all methods": {"on_each_member's_sign": {"agree": 2, "disagree": 0}, "on_each_pair's_order": {"agree": 0, "disagree": 0, "too_close_to_tell": 1}}, "HISS against HSE06": {"on_each_member's_sign": {"agree": 2, "disagree": 0}, "on_each_pair's_order": {"agree": 0, "disagree": 0, "too_close_to_tell": 1}, "mean_difference": 0.045, "mean_absolute_difference_as_percent_of_the_mean_size": 40.9, "mean_absolute_difference_in_changes_between_members_as_percent_of_their_mean_size": null}, "r²SCAN against HSE06": {"on_each_member's_sign": {"agree": 2, "disagree": 0}, "on_each_pair's_order": {"agree": 0, "disagree": 0, "too_close_to_tell": 1}, "mean_difference": -0.015, "mean_absolute_difference_as_percent_of_the_mean_size": 13.6, "mean_absolute_difference_in_changes_between_members_as_percent_of_their_mean_size": null}}}, {"quantity": "the reaction energy, in eV", "methods_and_checks": [{"for": ["−1"], "about": "Plane-wave PAW DFT, with waves that fade out about a cutoff of 510 eV and end at 561, the one k-point (¼, ¼, ¼) and 0.01 eV of Gaussian smearing. A learned potential proposed each route, and r²SCAN and HSE06 each relaxed its ends and its elastic band, unless a member's note says otherwise. The other hybrids are single points on HSE06's path, and the other functionals on r²SCAN's. Each member has its own lowest route, so the partner atoms can differ, as well as what the series changes. A route has a start and an end. Each is this route's own local minimum, with the reactants or the products side by side, and their lowest form can lie well under it. Against 10 measured activation energies of H₂'s reaction with dangling bonds and of the H's loss, with zero-point terms, HSE06 was 0.35 eV off on average (16% of their size). That missed our marks, but beat predicting no change between like cases. The others' mean misses were: HISS 0.36 eV (17%), r²SCAN 0.39 eV (18%). At the Si and Ge of a channel, its barriers counted from H₂ in the gas were on average 0.33 eV too low (21%), and its energies to free an H atom 0.48 eV too high (18%). Some of the measured barriers count from H₂ dissolved in the oxide, which could move that first error by 0.1 eV (6%) either way. Those are all in Si, SiGe, SiC or SiO₂, and no other material's, passivant's or step's energy was checked. For HfO₂ on Si(001), the HSE06 barrier for holes from Si into amorphous HfO₂, as a mean over its interfaces, is 0.20 eV (8%) under the median of 6 laboratories' measurements, which span 0.6 eV. For HfO₂ on Si(001), the HSE06 barrier for electrons from the valence edge of Si into amorphous HfO₂, as a mean over its interfaces, is 0.07 eV (2%) under one laboratory's measurement. "}, {"for": ["no added charge"], "about": "Plane-wave PAW DFT, with waves that fade out about a cutoff of 510 eV and end at 561, the one k-point (¼, ¼, ¼) and 0.01 eV of Gaussian smearing. A learned potential proposed each route, and r²SCAN and HSE06 each relaxed its ends and its elastic band, unless a member's note says otherwise. The other hybrids are single points on HSE06's path, and the other functionals on r²SCAN's. Each member has its own lowest route, so the partner atoms can differ, as well as what the series changes. A route has a start and an end. Each is this route's own local minimum, with the reactants or the products side by side, and their lowest form can lie well under it. Against 10 measured activation energies of H₂'s reaction with dangling bonds and of the H's loss, with zero-point terms, HSE06 was 0.35 eV off on average (16% of their size). That missed our marks, but beat predicting no change between like cases. The others' mean misses were: HISS 0.36 eV (17%), r²SCAN 0.39 eV (18%). At the Si and Ge of a channel, its barriers counted from H₂ in the gas were on average 0.33 eV too low (21%), and its energies to free an H atom 0.48 eV too high (18%). Some of the measured barriers count from H₂ dissolved in the oxide, which could move that first error by 0.1 eV (6%) either way. Those are all in Si, SiGe, SiC or SiO₂, and no other material's, passivant's or step's energy was checked."}], "members": [{"member": "−1", "note": "It breaks Si99–Si100. It forms Si99–H238. The hybrids' values are single points on r²SCAN's path. In HSE06, HISS and r²SCAN throughout the step a carrier stays in the stack's own bands, or on atoms further from the site, so the reacting atoms have another charge than the cell's, and the energies have no correction.", "HSE06": 1.4, "HISS": 1.5, "r²SCAN": 1.33}, {"member": "no added charge", "note": "It breaks Si99–Si100. It forms Si99–H238.", "HSE06": 1.39, "HISS": 1.48, "r²SCAN": 1.32, "RPBE": 1.29}], "agreement": {"margin": 0.05, "all methods": {"on_each_member's_sign": {"agree": 2, "disagree": 0}, "on_each_pair's_order": {"agree": 0, "disagree": 0, "too_close_to_tell": 1}}, "HISS against HSE06": {"on_each_member's_sign": {"agree": 2, "disagree": 0}, "on_each_pair's_order": {"agree": 0, "disagree": 0, "too_close_to_tell": 1}, "mean_difference": 0.095, "mean_absolute_difference_as_percent_of_the_mean_size": 6.8, "mean_absolute_difference_in_changes_between_members_as_percent_of_their_mean_size": null}, "r²SCAN against HSE06": {"on_each_member's_sign": {"agree": 2, "disagree": 0}, "on_each_pair's_order": {"agree": 0, "disagree": 0, "too_close_to_tell": 1}, "mean_difference": -0.07, "mean_absolute_difference_as_percent_of_the_mean_size": 5.0, "mean_absolute_difference_in_changes_between_members_as_percent_of_their_mean_size": null}}}]}